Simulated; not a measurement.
{"title": "SiHCl(g) + H* → SiH₂Cl*, at a surface C atom on H-covered 4H-SiC(000-1)", "sort": "insertion in a surface bond", "process": "epitaxy on 4H-SiC from the vapour, or its doping, pretreatment or contamination", "equation": "SiHCl(g) + H* → SiH₂Cl*", "surface": "H-covered 4H-SiC(000-1): the face that ends in C. Each dangling bond bears H. The site is a surface C atom. In the equation, * marks a group on the surface.", "molecules": ["chlorosilylene"], "series": [{"series": "insertion in a surface bond, as the reaction changes (crystal: 4H-SiC; face: (000-1); cover of the other sites: H; at a surface C atom)", "what_changes": "the reaction", "here": "SiHCl(g) + H* → SiH₂Cl*"}, {"series": "insertion in a surface bond, as the face changes (reaction: SiHCl(g) + H* → SiH₂Cl*; crystal: 4H-SiC; cover of the other sites: H)", "what_changes": "the face", "here": "(000-1), at a surface C atom"}], "method": {"slab": "The slab has 8 atomic layers, and was built at the bulk's r²SCAN+rVV10 lattice constants. Its lowest two layers are held, as is the underside's ending of H. The top's reconstruction and cover were chosen, and weren't tested against others. For this record DFT relaxed all but the 36 held atoms of the slab's 120 (Si₄₈C₄₈H₂₄), in a periodic cell of 10.65 by 10.65 Å at 120° (0.98 nm²) that is 25 Å high.", "dft": "Plane-wave PAW DFT in our DFT code, with a cutoff of 510 eV (around which the plane waves fade out), a 2×2 mesh of k-points shifted from Γ by 0.5 and 0.5 of a step, Gaussian smearing of 0.02 eV and a dipole correction. Each gas is one molecule in a box, at the same cutoff. Structures were converged on r²SCAN+rVV10's own forces, to 0.03 eV/Å unless a doubt says otherwise, by our optimiser, in which a learned potential only chooses the next point. Each energy is then a single point with a search for lower electronic states, magnetic ones included. The values in HSE06-D3(BJ), rev-vdW-DF2, RPBE and ωB97M-V are such single points on r²SCAN+rVV10's structures, and not those methods' own minima or saddles. RPBE has no dispersion term, so can put a state that dispersion binds, as it does a large adsorbed molecule, far too high.", "search": "Paths were searched with the potential PET-MAD (PET-MAD-S 1.6, learned from r²SCAN without spin), with D3(BJ) added. From 1 choice of reacting atoms it relaxed 112 poses with the bonds half made, tried to climb from 16 of them to saddles, and drove the bonds from 10 other starts, and found 5 paths, repeats included. One of the lowest paths was then tried in DFT. Each saddle has a negative curvature in DFT, and was followed down on both sides. A lower path, or another reaction altogether, may exist. Any barrier between the gas and the path's start wasn't searched for in DFT.", "clusters": "A value “on a cluster” is the slab's in ωB97M-V, plus the named method's less ωB97M-V's on CH11ClSi4, which is cut from each structure around the reacting atoms, with H on its 9 cut bonds. A gas is its own cluster. Those runs are our DFT code's, all-electron and scalar-relativistic, with the functionals in x2c-TZVPPall with added diffuse functions, and with no counterpoise correction. CCSD(T) is on restricted Hartree–Fock orbitals, with a frozen core and frozen natural orbitals, in x2c-TZVPPall, and MP2 adds the step to x2c-QZVPPall with diffuse functions, without extrapolating. Whatever the cluster leaves out, such as most of a molecule's binding by dispersion, stays the hybrid's. As a test of the cut, the change from r²SCAN+rVV10 to ωB97M-V in the barrier differs by 0.04 eV between cluster and slab, or 4% of that value.", "zero_point_terms": "They are harmonic, from the vibrations of 8 atoms at and around the reacting bonds, with all the others held. Each is for r²SCAN+rVV10's own states, and needn't suit a method whose value is between others.", "warnings": "The optimiser's points go through the program's interface for dynamics, which can warn of a trajectory's energy whenever the search jumps to an unrelated structure. A real change of electronic state at a given structure shows against its single point, and is then listed as a doubt."}, "known_errors": ["This sort of step hasn't been checked against measurements. Where 17 of our saddles' energies from the gas were set against experiments, mostly for small molecules on silicon and metals, r²SCAN+rVV10 was off by 0.38 eV on average (70% of their mean size), and too low in 16. On the same structures the error was 0.30 eV (55%) in rev-vdW-DF2, 0.28 eV (51%) in RPBE.", "In 94 random steps of this kind, a second search with two to four times the tries found a path more than 0.1 eV lower, or one with no barrier, in 6, where barriers averaged 1.0 eV. Six slower ones hadn't ended, and neither search can find a mechanism that wasn't among its routes.", "On our structures, mostly of non-metals, VASP's single points repeated 133 of r²SCAN+rVV10's barriers to 0.008 eV on average (1% of their mean size), and 159 reaction energies to 0.012 eV (1%). A finer k-mesh moved such values by under 0.01 eV on average (under 1%), and by 0.17 eV at most.", "Energies are electronic ones, extrapolated to no smearing, with no zero-point, thermal or entropy terms and no spin–orbit coupling. They hold for this slab and coverage, and the slab's size wasn't varied for this case."], "reacting_bonds": {"site_and_mechanism": "the Si atom enters the C–H bond", "bonds_to_form": ["Si121–C6", "Si121–H119"], "bonds_to_break": ["C6–H119"]}, "outcome": "One saddle was found on the path.", "values": [{"quantity": "barrier", "definition": "The energy of the saddle less that of the path's start.", "eV": {"r²SCAN+rVV10": 0.89, "CCSD(T) on a cluster": 1.1, "HSE06-D3(BJ)": 1.01, "rev-vdW-DF2": 0.98, "RPBE": 1.19, "ωB97M-V": 1.22}, "agreement": "The slab's 4 methods with dispersion span 0.33 eV, or 37% of r²SCAN+rVV10's value.", "zero_point_term_to_add_eV": {"r²SCAN+rVV10": -0.04}}, {"quantity": "saddle's energy from the gas", "definition": "The energy of the saddle less that of the reactants apart. It's negative where the saddle lies below the gas's level.", "eV": {"r²SCAN+rVV10": 0.48, "CCSD(T) on a cluster": 0.77, "HSE06-D3(BJ)": 0.47, "rev-vdW-DF2": 0.6, "RPBE": 1.27, "ωB97M-V": 0.89}, "agreement": "The slab's 4 methods with dispersion agree on the sign, and span 0.42 eV, or 88% of r²SCAN+rVV10's value. RPBE, without dispersion, has the same sign as r²SCAN+rVV10.", "zero_point_term_to_add_eV": {"r²SCAN+rVV10": -0.05}}, {"quantity": "reverse barrier", "definition": "The energy of the saddle less that of the path's end.", "eV": {"r²SCAN+rVV10": 3.14, "CCSD(T) on a cluster": 3.32, "HSE06-D3(BJ)": 3.23, "rev-vdW-DF2": 2.93, "RPBE": 2.93, "ωB97M-V": 3.39}, "agreement": "The slab's 4 methods with dispersion span 0.46 eV, or 15% of r²SCAN+rVV10's value.", "zero_point_term_to_add_eV": {"r²SCAN+rVV10": -0.11}}, {"quantity": "largest rise", "definition": "Each method's own largest rise from one state to a later one, between the reactants and the products, among the states that it calculated. In r²SCAN+rVV10 it's from the path's start to the saddle.", "eV": {"r²SCAN+rVV10": 0.89, "CCSD(T) on a cluster": 1.1, "HSE06-D3(BJ)": 1.01, "rev-vdW-DF2": 0.98, "RPBE": 1.27, "ωB97M-V": 1.22}, "agreement": "The slab's 4 methods with dispersion span 0.33 eV, or 37% of r²SCAN+rVV10's value.", "zero_point_term_to_add_eV": {"r²SCAN+rVV10": -0.04}}, {"quantity": "adsorption energy", "definition": "The energy of the path's start less that of the reactants apart. It's negative where the gas binds, before it reacts. Only places near the reacting sites were searched.", "eV": {"r²SCAN+rVV10": -0.41, "CCSD(T) on a cluster": -0.32, "HSE06-D3(BJ)": -0.54, "rev-vdW-DF2": -0.39, "RPBE": 0.08, "ωB97M-V": -0.33}, "agreement": "The slab's 4 methods with dispersion agree on the sign, and span 0.21 eV, or 51% of r²SCAN+rVV10's value. RPBE, without dispersion, has the opposite sign to r²SCAN+rVV10.", "zero_point_term_to_add_eV": {"r²SCAN+rVV10": 0.0}}, {"quantity": "reaction energy", "definition": "The energy of the path's end less that of the reactants apart. It's negative where the step releases energy. The product is the minimum in which this path ends, and may not be the lowest.", "eV": {"r²SCAN+rVV10": -2.65, "CCSD(T) on a cluster": -2.55, "HSE06-D3(BJ)": -2.76, "rev-vdW-DF2": -2.34, "RPBE": -1.66, "ωB97M-V": -2.49}, "agreement": "The slab's 4 methods with dispersion agree on the sign, and span 0.42 eV, or 16% of r²SCAN+rVV10's value. RPBE, without dispersion, has the same sign as r²SCAN+rVV10.", "zero_point_term_to_add_eV": {"r²SCAN+rVV10": 0.06}}], "rate_constants": {"about": "log₁₀ of rates in s⁻¹ over one saddle at one site, by harmonic transition-state theory. Each takes its method's energies, and r²SCAN+rVV10's quantum vibrations of the atoms that the zero-point terms cover, with those under 50 cm⁻¹ raised to that. The spread is that of the methods with dispersion. It isn't the whole error, since tunnelling, other paths, anharmonic motion and the other atoms' entropy are left out. None is given where a barrier is too low for the theory, or from a molecule that the method binds by under 3kT. They haven't been checked against measurements, and aren't rates of growth or etching.", "tables": [{"of": "From the gas over the saddle. It's for a free site and an ideal gas at 1 Torr, and holds while adsorbed molecules mostly desorb again. None is given where they would mostly fill the site.", "rates": [{"celsius": 1100, "log10_per_second": {"r²SCAN+rVV10": 0.2, "CCSD(T) on a cluster": -0.8, "HSE06-D3(BJ)": 0.3, "rev-vdW-DF2": -0.2, "RPBE": -2.7, "ωB97M-V": -1.3}, "spread_in_decades": 1.6}, {"celsius": 1350, "log10_per_second": {"r²SCAN+rVV10": 0.6, "CCSD(T) on a cluster": -0.3, "HSE06-D3(BJ)": 0.7, "rev-vdW-DF2": 0.3, "RPBE": -1.8, "ωB97M-V": -0.7}, "spread_in_decades": 1.4}, {"celsius": 1600, "log10_per_second": {"r²SCAN+rVV10": 0.9, "CCSD(T) on a cluster": 0.2, "HSE06-D3(BJ)": 1.0, "rev-vdW-DF2": 0.6, "RPBE": -1.2, "ωB97M-V": -0.2}, "spread_in_decades": 1.2}]}, {"of": "From the path's start over the saddle. The molecule can desorb instead, so this doesn't rank gases by how readily they react.", "rates": [{"celsius": 1100, "log10_per_second": {"r²SCAN+rVV10": 8.9, "CCSD(T) on a cluster": null, "HSE06-D3(BJ)": 8.5, "rev-vdW-DF2": 8.6, "RPBE": null, "ωB97M-V": null}}, {"celsius": 1350, "log10_per_second": {"r²SCAN+rVV10": null, "CCSD(T) on a cluster": null, "HSE06-D3(BJ)": 9.0, "rev-vdW-DF2": null, "RPBE": null, "ωB97M-V": null}}, {"celsius": 1600, "log10_per_second": {"r²SCAN+rVV10": null, "CCSD(T) on a cluster": null, "HSE06-D3(BJ)": 9.4, "rev-vdW-DF2": null, "RPBE": null, "ωB97M-V": null}}]}, {"of": "Backwards from the path's end over the saddle.", "rates": [{"celsius": 1100, "log10_per_second": {"r²SCAN+rVV10": 2.5, "CCSD(T) on a cluster": 1.9, "HSE06-D3(BJ)": 2.2, "rev-vdW-DF2": 3.3, "RPBE": 3.3, "ωB97M-V": 1.6}, "spread_in_decades": 1.7}, {"celsius": 1350, "log10_per_second": {"r²SCAN+rVV10": 4.3, "CCSD(T) on a cluster": 3.7, "HSE06-D3(BJ)": 4.0, "rev-vdW-DF2": 4.9, "RPBE": 4.9, "ωB97M-V": 3.5}, "spread_in_decades": 1.4}, {"celsius": 1600, "log10_per_second": {"r²SCAN+rVV10": 5.6, "CCSD(T) on a cluster": 5.1, "HSE06-D3(BJ)": 5.3, "rev-vdW-DF2": 6.1, "RPBE": 6.1, "ωB97M-V": 4.9}, "spread_in_decades": 1.2}]}]}, "states": {"about": "All of these are r²SCAN+rVV10's, unless a key names another method. An atom's number is its place in the cell, and a bonded neighbour is any atom within about 1.3 times the sum of the covalent radii, which at a saddle can be a mere contact. Energies count from the surface before the step, with any arriving gas far away. An imaginary wavenumber is from DFT's curvature along a direction that the optimiser's model gave, so its size is a lower limit. Stiff vibrations are the harmonic ones above 1300 cm⁻¹, of the atoms around the reacting bonds alone. A slab's gap and edges are those of the whole thin slab at its k-points, surface states and underside included, so they aren't the material's own. Those points omit Γ, so they can overstate even the slab's gap, and serve only to compare states. Where a molecule has no bound empty level, its LUMO is a state of its box. The dipole is the whole cell's, and is positive where its positive end is on top.", "in_order": [{"state": "the surface before the step", "is": "a minimum", "lengths_Å": {"C6–H119": 1.1}, "stiff_vibrations_per_cm": [2990], "bonded_neighbours_Å": {"C6": "H119 1.10, Si20 1.87, Si17 1.87, Si16 1.87", "H119": "C6 1.10"}, "bader_charges_e": {"C6": -2.19, "H119": 0.0}, "gap_eV": {"r²SCAN+rVV10": 3.24, "HSE06-D3(BJ)": 3.81}, "band_edges_from_the_vacuum_eV": {"r²SCAN+rVV10": {"highest_filled": -4.17, "lowest_empty": -0.93}, "HSE06-D3(BJ)": {"highest_filled": -4.54, "lowest_empty": -0.73}}, "dipole_e_Å": 1.12}, {"state": "the arriving gas", "is": "a molecule of SiHCl", "stiff_vibrations_per_cm": [2000], "bonded_neighbours_Å": {"Si121": "H123 1.53, Cl122 2.08"}, "bader_charges_e": {"Si121": 1.45}, "homo_lumo_gap_eV": {"r²SCAN+rVV10": 2.43, "HSE06-D3(BJ)": 3.25}}, {"state": "the path's start", "is": "a minimum", "energy_eV": -0.41, "lengths_Å": {"Si121–C6": 3.13, "Si121–H119": 2.02, "C6–H119": 1.13}, "stiff_vibrations_per_cm": [2003, 2633], "bonded_neighbours_Å": {"C6": "H119 1.13, Si16 1.88, Si20 1.88, Si17 1.88", "H119": "C6 1.13", "Si121": "H123 1.53, Cl122 2.10"}, "bader_charges_e": {"C6": -2.11, "H119": -0.09, "Si121": 1.42, "sum over the atoms from the gas": -0.05}, "gap_eV": {"r²SCAN+rVV10": 1.43, "HSE06-D3(BJ)": 2.1}, "dipole_e_Å": 0.82}, {"state": "the saddle", "is": "a saddle", "energy_eV": 0.48, "lengths_Å": {"Si121–C6": 2.26, "Si121–H119": 1.52, "C6–H119": 1.5}, "angles_deg": {"H119–C6–Si121": 42, "C6–H119–Si121": 97}, "imaginary_wavenumber_per_cm": 1164, "stiff_vibrations_per_cm": [2056, 2245], "bonded_neighbours_Å": {"C6": "Si17 1.90, Si16 1.90, Si20 1.90, Si121 2.26", "H119": "Si121 1.52", "Si121": "H123 1.48, H119 1.52, Cl122 2.08, C6 2.26"}, "bader_charges_e": {"C6": -2.38, "H119": -0.34, "Si121": 1.95, "sum over the atoms from the gas": 0.49}, "gap_eV": {"r²SCAN+rVV10": 2.96, "HSE06-D3(BJ)": 3.59}, "dipole_e_Å": 0.74}, {"state": "the path's end", "is": "a minimum", "energy_eV": -2.65, "lengths_Å": {"Si121–C6": 1.85, "Si121–H119": 1.48, "C6–H119": 2.78}, "stiff_vibrations_per_cm": [2217, 2222], "bonded_neighbours_Å": {"C6": "Si121 1.85, Si17 1.90, Si16 1.90, Si20 1.91", "H119": "Si121 1.48", "Si121": "H123 1.48, H119 1.48, C6 1.85, Cl122 2.09"}, "bader_charges_e": {"C6": -2.88, "H119": -0.7, "Si121": 2.85, "sum over the atoms from the gas": 1.36}, "gap_eV": {"r²SCAN+rVV10": 3.23, "HSE06-D3(BJ)": 3.81}, "dipole_e_Å": 0.76}]}, "structures": {"about": "Positions in Å of the reacting groups and the atoms that hold them, with the vacuum along +z. The slab is periodic in its plane, so two bonded atoms may be printed a cell apart. The minima and saddles are r²SCAN+rVV10's.", "the path's start": "C6 3.55 3.08 15.61; Si16 4.45 1.52 15.05; Si17 1.76 3.07 15.03; Si20 4.44 4.63 15.04; H119 3.48 3.13 16.73; Si121 3.78 3.25 18.72; Cl122 2.62 1.54 19.15; H123 5.08 2.47 18.50", "the saddle": "C6 3.54 3.09 15.71; Si16 4.44 1.53 15.09; Si17 1.76 3.07 15.05; Si20 4.45 4.62 15.04; H119 3.06 3.93 16.86; Si121 3.73 3.14 17.97; Cl122 2.77 1.45 18.73; H123 5.17 2.81 17.89", "the path's end": "C6 3.55 3.07 15.73; Si16 4.44 1.53 15.06; Si17 1.77 3.07 15.06; Si20 4.44 4.62 15.05; H119 2.95 4.41 18.09; Si121 3.63 3.20 17.57; Cl122 2.75 1.65 18.65; H123 5.03 3.21 18.07"}, "run_times": ["relaxations with the learned potential PET-MAD and D3(BJ) (120 atoms): 24 s on 8 vCPUs (Intel Xeon).", "search for the step's paths with the learned potential PET-MAD and D3(BJ) (123 atoms): 2,182 s on 16 vCPUs (AMD EPYC).", "r²SCAN+rVV10 relaxation in our DFT code, with the learned potential PET-MAD choosing the steps, 2 runs (120 to 123 atoms): 33 to 50 s each on 16 vCPUs (AMD EPYC, Intel Xeon).", "r²SCAN+rVV10 single point in our DFT code, with a search for lower electronic states, 5 runs (120 to 123 atoms): 51 to 130 s each on 16 vCPUs (AMD EPYC, Intel Xeon).", "r²SCAN+rVV10 relaxation of a molecule in our DFT code, with the learned potential PET-MAD choosing the steps (3 atoms): 22 s on 8 vCPUs (Intel Xeon).", "r²SCAN+rVV10 single point of a molecule in our DFT code, with a search for lower electronic states (3 atoms): 26 s on 8 vCPUs (AMD EPYC).", "r²SCAN+rVV10 search for saddles and their ends in our DFT code, with the learned potential PET-MAD choosing the steps (123 atoms): 206 s on 16 vCPUs (AMD EPYC).", "rev-vdW-DF2 single point of a molecule in our DFT code, with a search for lower electronic states (3 atoms): 26 s on 8 vCPUs (AMD EPYC).", "RPBE single point of a molecule in our DFT code, with a search for lower electronic states (3 atoms): 14 s on 8 vCPUs (AMD EPYC).", "HSE06-D3(BJ) single point of a molecule in our DFT code, with a search for lower electronic states (3 atoms): 21 s on 8 vCPUs (AMD EPYC).", "ωB97M-V single point of a molecule in our DFT code, with a search for lower electronic states (3 atoms): 48 s on 8 vCPUs (AMD EPYC).", "rev-vdW-DF2 single point in our DFT code, with a search for lower electronic states (120 atoms): 34 s on 16 vCPUs (AMD EPYC).", "RPBE single point in our DFT code, with a search for lower electronic states (120 atoms): 32 s on 16 vCPUs (AMD EPYC).", "HSE06-D3(BJ) single point in our DFT code, with a search for lower electronic states (120 atoms): 14 s on one H200.", "ωB97M-V single point in our DFT code, with a search for lower electronic states (120 atoms): 29 s on one H200.", "rev-vdW-DF2 single points on 3 structures in our DFT code, with a search for lower electronic states (123 atoms): 165 s on 16 vCPUs (AMD EPYC).", "RPBE single points on 3 structures in our DFT code, with a search for lower electronic states (123 atoms): 154 s on 16 vCPUs (AMD EPYC).", "HSE06-D3(BJ) single points on 3 structures in our DFT code, with a search for lower electronic states (123 atoms): 41 s on one H200.", "ωB97M-V single points on 3 structures in our DFT code, with a search for lower electronic states (123 atoms): 98 s on one H200.", "r²SCAN+rVV10 force constants by finite differences in our DFT code, 4 runs (120 to 123 atoms): 256 to 348 s each on 16 vCPUs (AMD EPYC).", "r²SCAN+rVV10 force constants by finite differences in our DFT code (3 atoms): 46 s on 8 vCPUs (AMD EPYC).", "single points of a molecule or a capped cluster in HSE06-D3(BJ), ωB97M-V, r²SCAN+rVV10, in a triple-zeta basis, in our DFT code, 5 runs (3 to 17 atoms): 5 to 20 s each on 8 vCPUs (AMD EPYC, Intel Xeon).", "CCSD(T) of a molecule or a capped cluster in a triple-zeta basis, with MP2 in a quadruple-zeta one, in our DFT code, 2 runs (3 to 14 atoms): 7 to 68 s each on 8 vCPUs (AMD EPYC, Intel Xeon).", "CCSD(T) of a molecule or a capped cluster in a triple-zeta basis, with MP2 in a quadruple-zeta one, in our DFT code, 3 runs (17 atoms): 37 to 52 s each on 16 vCPUs (AMD EPYC)."]}